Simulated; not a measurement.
{"property": "adsorption energy", "adsorbate": "phenol", "adsorbate_name": "phenol", "adsorbate_formula": "C6H6O", "surface": "bare NiSi(010), in the setting Pnma, whose b is the shortest axis", "series": ["Adsorption of water and the alcohols, ROH, on bare NiSi(010), in the setting Pnma, whose b is the shortest axis, changing the group R", "Adsorption of substituted benzenes on bare NiSi(010), in the setting Pnma, whose b is the shortest axis, changing the substituent", "Adsorption of phenol on bare silicides and aluminides, changing the compound"], "definition": "The energy of the slab with one adsorbate, less those of the relaxed clean slab and the free adsorbate, so that a negative one means binding. It has no zero-point, thermal or spin–orbit term.", "method": "Plane-wave PAW DFT, with a dipole correction and Gaussian smearing of 0.2 eV, extrapolated to none. r²SCAN+rVV10 relaxed the slabs at a cutoff of 570 eV with a shifted 2×2 mesh, and their energies are single points with a shifted 3×3 mesh. rev-vdW-DF2 and vdW-DF2 each relaxed the lowest structure and its references again, with no search of its own (so a looser form may be lower in it) and with the slab scaled to its own lattice, at 510 eV (570 for vdW-DF2). The free adsorbate is in a box, at Γ with 0.01 eV of smearing, relaxed from a conformer that the learned potential OrbMol chose. The DFT code's cutoffs are the middle of a smooth edge, and its single points have its search for lower electronic states. The slab's runs have no spin.", "slab": "The slab was cut from the bulk crystal, with 5 atomic layers. The lowest 2 are held at the bulk's places. Its cell has 40 Ni and 40 Si, and one adsorbate on one side, which is 0.89 per nm².", "search": "The learned potential PET-MAD with D3 and another learned potential proposed poses from 240 starts and 64 further moves. DFT took a few steps in 10 trials, and went on to relax 2. The search was for the whole molecule, and didn't look for its reactions, whose products may lie much lower. Starts were put in contact, so a barrier may lie between the gas and a structure here.", "known_errors": "This sort of face wasn't checked against measurements. On others r²SCAN+rVV10 mostly bound small adsorbates too strongly, with mean errors of 23% for atoms, radicals and CO on bare metals, 31% for other molecules there and 41% on bare conducting compounds. Against the RPA on its own structures, on Cu, Ru, Mo and TiN, r²SCAN+rVV10 bound molecules more strongly by 0.42 eV on average (44%, in 38 cases), and atoms and radicals by 0.45 eV (12%, in 17). rev-vdW-DF2 did so by 21% and 13%. In 70 random cases, two searches that were at least as thorough as this one differed by over 0.05 eV in five (by up to 1.2 eV, or about 50%), and in a sixth only one of them found a minimum with the molecule whole. So a lower structure is missed in a few per cent or more. In 25 cases, 1.3 to 2 times the area moved the energy by 0.02 eV on average (1%), and 0.19 at most. On ten metallic faces two more held layers moved CO's and O's energies by 0.06 eV on average (2%), and by 0.13 at most.", "notes": ["This five-layer slab takes a (1×2) distortion of up to 0.5 Å, which is calculated and not a measured one, and an adsorbate can change it.", "The energies here count from a higher, metastable form."], "doubts": ["Some of these results are doubtful; see the notes after them."], "adsorption_energy_eV": {"r²SCAN+rVV10": -1.77, "rev-vdW-DF2": -1.4, "vdW-DF2": 0.02}, "agreement": "The functionals disagree on the sign, which is negative only in r²SCAN+rVV10 and rev-vdW-DF2. They span 1.79 eV, or 101% of r²SCAN+rVV10's value.", "in_r²SCAN+rVV10": {"geometry": {"about": "A bond here is a distance within 0.4 Å of the sum of two covalent radii, or 0.3 Å with H.", "binding": "3 of its C are each bonded to 1 Si of the surface; 2 of its C are each bonded to 1 Ni of the surface.", "bonds_to_the_surface": {"adsorbate C (which had bonds to 2 C and 1 H) to surface Si": {"ang": [1.97, 2.11, 2.11], "bond_index_ICOBI": [0.74, 0.59, 0.53]}, "adsorbate C (which had bonds to 2 C and 1 H) to surface Ni": {"ang": [2.13, 2.22], "bond_index_ICOBI": [0.22, 0.23]}}, "height_of_its_lowest_C_over_the_outermost_Ni_and_Si_ang": 1.85, "its_most_changed_bonds_free_and_adsorbed_ang": {"C–C": [[1.389, 1.528], [1.389, 1.504], [1.387, 1.499], [1.392, 1.434]], "C–O": [[1.364, 1.331]], "O–H": [[0.962, 0.973]]}, "largest_move_in_the_slab_but_for_H_ang": {"Ni": 0.26}, "shortest_distance_to_its_periodic_images_ang": 5.65}, "parts_of_the_energy_eV": {"straining_the_slab": 0.44, "straining_the_adsorbate": 2.76, "between_its_periodic_images_without_the_slab": 0.0, "joining_the_two_in_those_shapes": -4.97}, "rVV10's_term_within_the_whole_eV": -0.62, "bader_charges_e": {"net_on_the_adsorbate's_atoms": -1.3, "at_its_closest_bonds_before_and_after": {"surface Ni": [-0.53, -0.29], "adsorbate C (which had bonds to 2 C and 1 H)": [0.0, -0.54], "surface Si": [0.27, 0.87]}}, "dipole_of_the_free_adsorbate_debye": 1.26, "work_function_clean_and_covered_eV": [4.81, 3.79], "d_band_centre_of_the_clean_site_from_the_fermi_level_eV": {"Ni": -1.97}, "other_relaxed_structures": [{"binding": "2 of its C are each bonded to 1 Si of the surface.", "closest_bonds": ["adsorbate C (which had bonds to 2 C and 1 H) to surface Si, 1.94 Å", "adsorbate C (which had bonds to 2 C and 1 H) to surface Si, 1.98 Å"], "energy_from_the_same_zero_eV": -1.41}], "structure": {"about": "In Å, from the slab's nearest atom, with z along the outward normal.", "cell_ang": [[10.179, 0.0, 0.0], [0.0, 11.095, 0.0], [0.0, 0.0, 28.0]], "adsorbate": ["O -3.96 -2.31 2.46", "C -3.11 -1.36 2.06", "C -3.69 -0.07 1.84", "C -2.68 1.03 1.94", "C -1.32 0.79 2.01", "C -0.71 -0.56 1.75", "C -1.76 -1.68 1.73", "H -3.54 -3.19 2.41", "H -4.54 0.09 2.51", "H -3.06 1.98 2.30", "H -0.67 1.54 2.44", "H 0.06 -0.81 2.47", "H -1.41 -2.60 2.20"], "nearest_atoms_of_the_slab": ["Si 0.00 0.00 0.00", "Si -4.75 0.13 0.03", "Si -2.30 -2.51 -0.14", "Ni -1.60 1.69 0.11", "Ni -4.03 -3.98 -0.16", "Ni -4.04 2.39 -0.25", "Ni 1.02 2.20 -0.22", "Si -2.28 3.92 -0.17", "Ni -1.50 -4.76 -0.23", "Ni -1.40 -0.93 -1.62", "Si -2.95 0.75 -1.54", "Ni -6.56 1.50 -0.13", "Ni -3.92 -1.49 -1.48", "Ni 1.03 -3.97 -0.11", "Si -0.46 -3.15 -1.57", "Ni 1.14 -1.54 -1.48"]}}, "as_the_other_functionals_relaxed_it": {"rev-vdW-DF2": {"lattice_longer_by_percent": 0.9, "binding": "3 of its C are each bonded to 1 Si of the surface; 2 of its C are each bonded to 1 Ni of the surface. Within the slab 2 Ni–Si bonds formed.", "bond_from_its_C_to_Si_ang": 1.98, "clean_slab's_largest_move_from_r²SCAN+rVV10's_scaled_one_ang": 0.5}, "vdW-DF2": {"lattice_longer_by_percent": 4.0, "binding": "2 of its C are each bonded to 1 Si of the surface.", "bond_from_its_C_to_Si_ang": 2.0, "clean_slab's_largest_move_from_r²SCAN+rVV10's_scaled_one_ang": 0.5}}, "orbital_levels_from_the_vacuum_eV": {"about": "An empty level within 1.2 eV of the vacuum is left out.", "r²SCAN+rVV10": {"free_adsorbate": {"highest_filled": -5.7}}}, "notes_on_the_results": {"doubts": ["In rev-vdW-DF2 an atom of the slab far from the adsorbate moved by 0.4 Å, so that value may depend on the size of the cell, and compare two forms of the slab."]}, "runs_below": "They are those on the slab with its adsorbate, and any that ran out of memory. The references' had like inputs, and are left out with their warnings. The first steps were stopped after six on purpose, which the DFT code can call a failure.", "run_times": ["relaxations with a learned potential, and not DFT (93 atoms): 47 s on one shared H100.", "search for poses with the learned potential PET-MAD-S 1.6.0 and D3 (93 atoms): 1,168 s on 16 vCPUs (Intel Xeon).", "r²SCAN+rVV10 first steps from several poses in the DFT code, 3 runs (93 atoms): 584 to 2,398 s each on 8 vCPUs (AMD EPYC, Intel Xeon).", "r²SCAN+rVV10 relaxation, 2 runs (93 atoms): 362 to 1,111 s each on 8 vCPUs (Intel Xeon).", "run in the DFT code that needed more memory: 891 s on 8 vCPUs (Intel Xeon).", "r²SCAN+rVV10 single point (93 atoms): 1,929 s on 16 vCPUs (Intel Xeon).", "r²SCAN+rVV10 single point (93 atoms): 644 s on 8 vCPUs (Intel Xeon).", "rev-vdW-DF2 relaxation (93 atoms): 699 s on 8 vCPUs (Intel Xeon).", "rev-vdW-DF2 single point (93 atoms): 189 s on 8 vCPUs (Intel Xeon).", "vdW-DF2 relaxation (93 atoms): 565 s on 8 vCPUs (AMD EPYC).", "vdW-DF2 single point (93 atoms): 95 s on 8 vCPUs (AMD EPYC)."]}